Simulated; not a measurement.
{"material": "amorphous Hf₈₁Ti₁₉ oxide", "family": "amorphous high-κ oxides", "design": {"base": "Hf", "second": "Ti", "second_percent": 19, "third": null, "third_percent": 0, "fourth": null, "fourth_percent": 0, "nitrogen": 0}, "nominal_atomic_percent": {"Hf": 27.0, "O": 66.67, "Ti": 6.33}, "method": "The learned potential PET-MAD-S 1.6 cooled 6 melts of about 100 atoms (starting temperature 4200 to 4500 K) at 93 to 280 K/ps, with its pressure corrected to DFT's, to 45% of their starting temperature, and then to 300 K in a few ps. r²SCAN+rVV10 then relaxed each glass's atoms and volume at 0 K. Springs kept the hot anions from pairing. So fast a quench leaves more disorder than a real glass has, and the composition may really crystallise or unmix. VASP then calculated the cells in r²SCAN+rVV10 at one k-point, without spin. A cell counts as relaxed if no force is over 0.15 eV/Å. A learned potential proposes how the ions follow a strain or a field, and directions in which it slides are pinned. That can leave one cell's modulus a fifth too high. The moduli are Voigt's averages, an upper bound. Neighbours are counted within 1.32 times the cation's usual distance to its three nearest anions, and their means are over the cations. The mean bond length averages each kind of bond's median. The formation energy is from the elements' crystals and molecules, whose runs had their own cutoff and k-meshes, with no correction. The electrons' responses are plain r²SCAN's. The spectrum is of independent electrons on a finer mesh, with the empty bands raised by HSE06's shift. Tauc's line is fitted where α is 30,000 to 200,000 per cm, and no gap is given where it ends well below the cells' lowest transitions. The index is at 633 nm, from ε∞ in a finite field, with that spectrum's dispersion.", "check_against_measurements": {"summary": "Against measurements on dense films and bulk glasses of oxides and oxynitrides, this method's mean error, and its root-mean-square error in a change, were: density 1% low and 5% (45 cases); Young's modulus 18% low and 21% (29 cases); index 1% high and 3% (34 cases); dielectric constant κ 3% low and 37% (76 cases); Tauc gap 13% low and 23% (31 cases, and 1 with no value). Over amorphous materials of all sorts, they were 1% high and 2% for 50 bond lengths, and 1% high and 13% for 53 coordination numbers. No formation energy or thermal conductivity was compared.", "properties": {"density": {"bar": "met", "least_change_taken_as_resolved": "12%"}, "Young's modulus": {"bar": "missed, with an error in a change of 21% (23% among films), against a bar of 11% and 64% for predicting no change", "least_change_taken_as_resolved": "26%"}, "refractive index": {"bar": "missed, with an error in a change of 4.1% among films, against a bar of 3.5% and 19% for predicting no change", "least_change_taken_as_resolved": "7%"}, "dielectric constant κ": {"bar": "missed, with an error in a change of 37% (45% among films), against a bar of 15% and 90% for predicting no change", "least_change_taken_as_resolved": "57%"}, "Tauc gap": {"bar": "missed, with an error in a change of 23%, against a bar of 9% and 39% for predicting no change", "least_change_taken_as_resolved": "26%"}, "mean bond length": {"bar": "missed, with an error in a change of 2.7% among films, against a bar of 2% and 22% for predicting no change", "least_change_taken_as_resolved": "4%"}, "mean coordination number": {"bar": "missed, with an error in a change of 13% (15% among films), against a bar of 10% and 69% for predicting no change", "least_change_taken_as_resolved": "17%"}}}, "density_g_per_cm3": {"mean": 8.48, "standard_error": 0.087, "cells": 6}, "youngs_modulus_gpa": {"mean": 141.054, "standard_error": 6.468, "cells": 6}, "refractive_index": {"mean": 2.154, "standard_error": 0.009, "cells": 4}, "static_dielectric_constant": {"mean": 21.565, "standard_error": 0.64, "cells": 4}, "tauc_gap_ev": {"mean": 4.489, "standard_error": 0.051, "cells": 4}, "mean_coordination": {"mean": 6.225, "standard_error": 0.061, "cells": 6}, "mean_bond_length_angstrom": {"mean": 2.072, "standard_error": 0.002, "cells": 6}, "formation_energy_ev_per_atom": {"mean": -3.646, "standard_error": 0.008, "cells": 6}, "reuss_lower_bound_on_youngs_modulus_gpa": 124.922, "neighbours": {"Hf": {"O": {"number": 6.42, "median_distance_angstrom": 2.103}}, "O": {"Hf": {"number": 2.6, "median_distance_angstrom": 2.103}, "Ti": {"number": 0.512, "median_distance_angstrom": 1.912}}, "Ti": {"O": {"number": 5.395, "median_distance_angstrom": 1.912}}}, "spectrum": {"note": "Near and below the gap it includes the defect states that so fast a quench leaves.", "photon_energy_ev": [3.5, 4.0, 4.5, 5.0, 5.5, 6.0, 6.5, 7.0, 7.5], "epsilon_2": [0.0, 0.0, 0.034, 0.353, 1.197, 2.012, 2.427, 3.206, 4.363]}, "notes_on_the_results": {"remarks": ["1 of the 6 melts showed Bragg peaks at first, and ended amorphous only when cooled again, faster.", "HSE06's highest filled and lowest empty levels at Γ, which may be a defect's, lie 4.66, 4.44, 4.29, 4.46 eV apart in the cells. It puts the six levels on each side of the gap 1.24 eV further apart, on average, than r²SCAN does.", "Tauc's line is fitted to the cells' mean r²SCAN spectrum of independent electrons, raised by that much, where α is 30,000 to 200,000 cm⁻¹. α first reaches 10,000 cm⁻¹ at 4.70 eV and 100,000 cm⁻¹ at 5.40 eV.", "The cells' own indices are 2.151, 2.177, 2.134, 2.156, and those cells' mean density is 8.596 g/cm³."]}, "run_times": ["melt and quench on the learned potential PET-MAD-S 1.6 (with VASP's single points, to correct its pressure), 6 runs (99 to 102 atoms): 4,726 to 9,764 s each on 4 vCPUs (AMD EPYC, Intel Xeon).", "r²SCAN+rVV10 relaxation in VASP, 6 runs (99 to 102 atoms): 423 to 1,120 s each on 16 vCPUs (AMD EPYC, Intel Xeon).", "r²SCAN response to a field in VASP, 4 runs (99 to 102 atoms): 1,260 to 2,287 s each on 16 vCPUs (AMD EPYC).", "r²SCAN+rVV10 force constants in VASP, 4 runs (99 to 102 atoms): 701 to 1,479 s each on 16 vCPUs (AMD EPYC, Intel Xeon).", "r²SCAN+rVV10 elastic constants in VASP, 6 runs (99 to 102 atoms): 1,144 to 3,118 s each on 16 vCPUs (AMD EPYC, Intel Xeon).", "HSE06 levels in VASP, 4 runs (99 to 102 atoms): 203 to 546 s each on 16 vCPUs (AMD EPYC, Intel Xeon).", "r²SCAN optical spectrum in VASP, 4 runs (99 to 102 atoms): 660 to 1,753 s each on 16 vCPUs (AMD EPYC, Intel Xeon)."]}